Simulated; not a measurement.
{"formula": "Mg2In2Sn3", "space_group": "Cmmm", "property": "optical response and colour of a metal", "method": {"name": "r²SCAN", "program": "dft", "known_error": "In our tests on 21 metals, its reflectance near 633 nm missed the measured one by 4 percentage points in the median, but by 19 to 28 in copper, TiN and AuAl₂, and in an earlier test by 38 in VN."}, "notes": ["The spectrum is that of independent particles, without local fields or spin–orbit coupling. The free electrons' damping isn't calculated, but taken as 0.1 eV. The transitions between bands are smeared by 0.1 eV, and their lifetimes, which would smooth peaks and dips, are left out.", "A reflectance is a flat surface's at normal incidence, and the colour is that of its mirror reflection in daylight. They and ε are means over polarisations. The film is free-standing and has that mean ε, and the sunlight is AM1.5G. The sphere is far smaller than the wavelength, and a value for a range is a mean over photon energy.", "The lowest plasmon is taken as the first energy at which ε₁ rises through zero with an ε₂ under 2, or under 5 if that zero is sharp. The strongest peak of energy loss can lie far higher. Over 8 eV ε₁ often grazes zero, so the plasmon can be many eV wide, and another zero could have counted. Its energy hasn't been tested against measurement.", "The remaining notes are on the crystal's structure and ground state.", "r²SCAN puts grey tin, the reference for Sn, about 0.1 eV per atom too far below white tin, the metal (against the real difference in Mehl et al., arXiv:2010.07168). So a metal's formation energy can be about 0.1 eV too high for each Sn atom, as our fit to measured intermetallics also finds, with a wide scatter. That changes its energy above the hull only where elemental Sn is a competing phase."], "values": {"unscreened_plasma_energy_of_free_electrons_eV": 7.66, "least_unscreened_plasma_energy_over_polarisations_eV": 6.49, "polarisation_of_plasmon_and_onset": "along b", "lowest_plasmon_eV": 12.31, "interband_onset_eV": null, "reflectance_percent": {"450 nm": 85, "550 nm": 86, "633 nm": 85, "650 nm": 84}, "permittivity_at_633_nm": {"ε1": -38, "ε2": 26}, "interband_ε2": {"0.5 eV": 190, "0.75 eV": 111, "1 eV": 60, "1.25 eV": 46, "1.5 eV": 35, "2 eV": 23, "3 eV": 7.1, "5 eV": 1.7}, "plasmonic_quality_−ε1/ε2_at_633_nm": 1.5, "colour_CIELAB": {"L*": 94, "a*": 0, "b*": 0, "C*": 1}, "sunlight_absorbed_by_an_opaque_piece_percent": 14, "daylight_through_a_10_nm_film_percent": 13, "width_of_hyperbolic_range_eV": 0.0, "absorption_of_a_small_sphere_in_water_um2_per_um3": {"400 to 700 nm": 5.0, "700 to 1350 nm": 1.4}, "mean_interband_ε2_from_800_to_2500_nm": 77}, "structure": {"cell": {"a": 4.446, "b": 24.134, "c": 3.271}, "sites": [["Mg", "4i", 0, 0.1446, 0], ["In", "4j", 0, 0.2916, 0.5], ["Sn", "2a", 0, 0, 0], ["Sn", "4j", 0, 0.4236, 0.5]], "relaxed_in": "r²SCAN", "starting_structure": "a calculated one from the Alexandria database"}, "ground_state": {"method": "r²SCAN", "program": "dft", "energy_above_hull_meV_per_atom": 144, "magnetic_order": "none"}, "notes_on_the_results": {"notes": ["The free electrons' plasma energy is 7.66 eV (6.5 along a, 8.4 along b and 8.0 along c). The plasmon is given for light polarised along b, where the crystal conducts best. With the transitions between bands, the lowest plasmon lies at 12.31 eV, where that polarisation's ε₁ rises through zero and ε₂, with the free electrons' part, is 0.13.", "For light polarised along b, the ε₂ of the transitions between bands is already over 1 at 0.3 eV, the lowest energy that is looked at, so no onset is given. A clear window, in which it stays under 1 just above the plasmon, is looked for only where the plasmon lies under 5 eV.", "At 633 nm, depending on the polarisation, it reflects 81% along a, 88% along b and 85% along c, a contrast of 7 points.", "The absorption of a small sphere of it in water has no strong, clear peak between 0.5 and 5 eV, but rises to 80 μm² per μm³ by 5 eV. The sphere's plasmon needs ε₁ near −3.5 and a small ε₂."]}, "run_times": {"this_property": ["r²SCAN single point with independent-particle optics (7 atoms, 352 k-points, 176-point k-mesh for the optics, 97 bands, k·p interpolation between the k-points): 1.9 min on 4 vCPUs (AMD EPYC)."]}}